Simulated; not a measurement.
{"formula": "K3SmGa3B12S12I", "space_group": "P6_322", "property": "relaxed structure and ground state", "method": {"name": "r²SCAN+D4", "program": "our DFT code", "in_general": "The crystal is relaxed with density functional theory in our DFT code, a plane-wave PAW code, using r²SCAN+D4, with spin. That is r²SCAN, a meta-GGA functional, with the D4 correction for dispersion forces. DFT starts from a learned potential's guess (PET-MAD or PET-OMat) where that lies near the starting structure, and from the starting structure too where the guess goes far. A few collinear magnetic orders are tried wherever a moment survives, and the relaxation keeps the starting symmetry unless such an order lowers it. All this is at 0 K, for perfectly ordered crystals, without zero-point energy, spin–orbit coupling or a Hubbard U. D4 adds an attraction between pairs of atoms, whose strength goes by their elements, their numbers of neighbours and their estimated charges, and a term for triples. For many elements the pairs' strength can change abruptly with the number of neighbours, which put steps of up to 40 meV per atom in the energies of their measured crystals as we scaled the cells. Such steps turned up with Be, Na, Mg, K, Ca, Cr, Mn, Fe, Co, Ni, Rb, Sr, Tc, Ru, Pd, In, Sn, Cs, Ba, Eu, Re, Os, Tl and Pb, though seldom with some of them. Smaller ones, of up to about 7 meV per atom, also turned up with some of the other elements, most often Mo and W.", "caveats": ["Sm's empty 4f level may really lie below the conduction band, and narrow the gap.", "Holding 4f in the core leaves false steps in formation energy. Beyond La's own error against measurement, our sesquioxides in plain r²SCAN are bound too weakly by 0.4 eV for each Pr, 0.25 for Nd and 0.1 for Sm, and too strongly by up to 0.1 for Tb to Er and 0.2 for Tm.", "The steps are smaller in alloys. The energy above competing phases mostly cancels these steps. A frozen 4f shell overstates the lanthanides' contraction. In our r²SCAN tests against measured cells, insulators' volumes were typically 2% too large with Pr or Nd and 1 to 2% too small with Dy to Tm, against 0.5% too large with Y, La or Lu.", "Spin–orbit coupling, which is left out, may narrow this gap. In our tests on 207 iodides, pooled over methods from PBE and r²SCAN to hybrids and G₀W₀, it took 0.2 eV off the gap in the median, and up to 0.5.", "Our PAW files hold the 4f electrons of Sm in the core, as those of a trivalent ion, so its 4f moments and levels are left out unless a method treats that shell by name."]}, "notes": ["Sm is calculated as trivalent, with its 4f electrons held in the core, so their moment and levels are left out. Its PAW file is pslibrary's, regenerated by Quantum ESPRESSO 7.5's atomic code with an added f projector that was set by agreement with VASP.", "Holding 4f in the core leaves false steps in formation energy. Beyond La's own error against measurement, our sesquioxides in plain r²SCAN are bound too weakly by 0.4 eV for each Pr, 0.25 for Nd and 0.1 for Sm, and too strongly by up to 0.1 for Tb to Er and 0.2 for Tm. Gd's and Lu's, with 4f in the valence, are 0.15 and 0.2 too weak on that scale. The steps are smaller in alloys. The energy above competing phases mostly cancels these steps. A frozen 4f shell overstates the lanthanides' contraction. In our r²SCAN tests against measured cells, insulators' volumes were typically 2% too large with Pr or Nd and 1 to 2% too small with Dy to Tm, against 0.5% too large with Y, La or Lu. Sm's empty 4f level may really lie below the conduction band, and narrow the gap.", "The dispersion term of r²SCAN+D4 can change abruptly with an atom's number of neighbours. As we scaled measured crystals' cells, this put steps of up to 12 meV per atom in the energies of some with K. We didn't check this crystal or its elements' references for such a step. One could make its cell and energy wrong."], "values": {"volume_Å3_per_atom": 20.73, "density_g_per_cm3": 2.8, "formation_energy_eV_per_atom": -0.931, "band_gap_eV": 2.79, "least_direct_gap_eV": 2.79, "magnetic_order_without_4f_moments": "none"}, "structure": {"cell": {"a": 12.848, "c": 9.278}, "sites": [["K", "6g", 0.7831, 0, 0], ["Sm", "2c", "1/3", "2/3", 0.25], ["Ga", "6g", 0.4598, 0, 0], ["B", "12i", 0.204, 0.5358, 0.7842], ["B", "12i", 0.2524, 0.5884, 0.6061], ["S", "12i", 0.0661, 0.3915, 0.8209], ["S", "12i", 0.1584, 0.5058, 0.4464], ["I", "2b", 0, 0, 0.25]], "relaxed_in": "r²SCAN+D4", "starting_structure": "a measured one from the Crystallography Open Database", "before_relaxation": {"space_group": "P6_322", "cell": {"a": 12.921, "c": 9.318}, "sites": [["K", "6g", 0.7851, 0, 0], ["Sm", "2c", "1/3", "2/3", 0.25], ["Ga", "6g", 0.4618, 0, 0], ["B", "12i", 0.2034, 0.5358, 0.7832], ["B", "12i", 0.2504, 0.5879, 0.6062], ["S", "12i", 0.0645, 0.393, 0.8205], ["S", "12i", 0.1592, 0.5067, 0.4459], ["I", "2b", 0, 0, 0.25]]}}, "measured": ["Measured at an unlisted temperature: a = 12.921 Å and c = 9.318 Å (Guo et al., Chemical Communications, 2009; COD 7104623). The relaxed volume is 1.6% smaller. In the measured cell, the relaxed fractional coordinates put every atom within 0.04 Å of its measured place."], "notes_on_the_results": {"notes": ["Relaxed K₃SmGa₃B₁₂S₁₂I: space group P6_322, 64 atoms in the primitive cell, 20.73 Å³ per atom, 2.80 g/cm³", "Neighbours: K has 4 S (2 at 3.26 and 2 at 3.57 Å) and 2 I at 3.63 Å [2 more S at 3.99 Å]. Sm has 6 S at 2.83 Å [SmS₆ octahedron, angles 83 to 101°]. Ga has 4 S (2 at 2.24 and 2 at 2.34 Å) [GaS₄ tetrahedron, angles 103 to 117°]. B1 and B2 have 5 B at 1.76 to 1.81 Å and 1 S at 1.85 to 1.87 Å. S1 has 1 B at 1.85 Å, 1 Ga at 2.24 Å (B–S–Ga 96°) and 1 K at 3.57 Å. S2 has 1 B at 1.87 Å, 1 Ga at 2.34 Å (B–S–Ga 96°), 1 Sm at 2.83 Å and 1 K at 3.26 Å. I has 6 K at 3.63 Å.", "Formation energy: −0.931 eV per atom, from bcc K (space group Im-3m), rhombohedral Sm (space group R-3m), α-Ga (space group Cmce), α-rhombohedral B (space group R-3m), orthorhombic S₈ (space group Fddd) and solid I₂ (space group Cmce).", "Magnetism: no moments survive from a start with parallel spins. Sm's 4f moment is left out, since its 4f electrons are held in the core.", "Band gap (r²SCAN+D4): 2.79 eV, direct, at Γ. Spin–orbit coupling, which is left out, may narrow this gap. In our tests on 207 iodides, pooled over methods from PBE and r²SCAN to hybrids and G₀W₀, it took 0.2 eV off the gap in the median, and up to 0.5."]}, "run_times": {"this_calculation": ["The learned potential PET-OMat, first guess at the structure, which DFT may not use (64 atoms): 14 s on 4 vCPUs (Intel Xeon).", "Our DFT code, r²SCAN+D4 single point, 2 runs (64 atoms): 45 s (36 k-points) and 53 s (12 k-points, spin-polarised) on 16 vCPUs.", "Our DFT code, r²SCAN+D4 relaxation (64 atoms, 12 k-points, 5 steps): 24 s on 16 vCPUs (AMD EPYC).", "Our DFT code, r²SCAN+D4 single point with band energies, 2 runs (64 atoms, 12 k-points): 16 s (bands at 3 k-points) and 51 s (bands at 28 k-points) on 16 vCPUs (AMD EPYC).", "Together these used 51 vCPU-minutes."]}}